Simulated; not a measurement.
{"formula": "BaCrPu2N4", "space_group": "Cmcm", "property": "band gap", "method": {"name": "HSE06, without phonons or spin–orbit coupling", "program": "dft"}, "notes": ["HSE06 exaggerates a metal's splitting of the spins, and can make a half-metal of one that really has no such gap, or no moments.", "The calculation keeps the crystal's symmetry, so it could miss a gap that needs orbitals or charges to order, or atoms to pair.", "The remaining notes are on the crystal's structure and ground state.", "A partly filled 5f shell has several states in r²SCAN, and a calculation can end in one that is up to 0.1 eV per atom above the lowest, with another gap and another ranking of the magnetic orders. In our tests, r²SCAN's volumes for metals with moments on plutonium ran from 6% too small to 10% too large.", "The ground state's moments on plutonium are the spins alone, without the orbital moments that spin–orbit coupling brings. The real moments on plutonium, and their order, may be quite different, and in many such metals they vanish.", "DFT can miss strong correlation in the 5f bands of plutonium, so the real states at the Fermi level may be quite different.", "r²SCAN can give a metal moments that are too large, or that the real one lacks, and can choose the wrong order."], "caution": "Some of these results are doubtful; see the notes after them.", "values": {"band_gap_eV": 0.0, "gap_of_one_spin_eV": 2.6}, "structure": {"cell": {"a": 3.539, "b": 12.188, "c": 11.775}, "sites": [["Ba", "4c", 0, 0.0894, 0.25], ["Cr", "4c", 0, 0.8212, 0.25], ["Pu", "8f", 0, 0.3693, 0.0444], ["N", "4a", 0, 0, 0], ["N", "4c", 0, 0.3955, 0.25], ["N", "8f", 0, 0.253, 0.6123]], "relaxed_in": "r²SCAN", "starting_structure": "a calculated one from the Alexandria database"}, "ground_state": {"method": "r²SCAN", "program": "dft", "energy_above_hull_meV_per_atom": 44, "band_gap_eV": 0.0, "band_gap_with_spin_orbit_eV": 0.0, "magnetic_order": "ferromagnetic"}, "notes_on_the_results": {"notes": ["It is a half-metal in HSE06: the minority spin has a gap of 2.60 eV, with the Fermi level about 2.2 eV above the gap's lower edge.", "In r²SCAN it isn't a half-metal.", "The remaining notes are on the crystal's structure and ground state.", "Without a U, r²SCAN may turn an insulating nitride with moments into a metal: in our tests HSE06 opened a gap of over 0.3 eV in 12 of 40 such metals.", "Spin–orbit coupling takes the ground state's density of states at the Fermi level from 0.39 to 0.51 per eV per atom."], "on_the_method": {"known_error": "In our tests HSE06 and r²SCAN disagreed on which magnets are half-metals, as on Co₂MnSi and Co₂FeSi, and we have no test of one spin's gap against measurement."}}, "run_times": {"this_property": ["HSE06 single point with band energies (16 atoms, 96 k-points, bands at 7 k-points, spin-polarised): 11 min on 16 vCPUs (AMD EPYC).", "HSE06 single point with band energies, 2 runs (16 atoms, 96 k-points, bands at 7 k-points, spin-polarised): 13 to 15 min each on 32 vCPUs (Intel Xeon).", "PBEsol+U single point, 4 runs (16 atoms, 12 k-points, spin-polarised): 23 to 41 s each on 4 vCPUs (Intel Xeon), summing to 2.2 min.", "PBEsol+U search for the lowest filling of the orbitals (16 atoms, 12 k-points, spin-polarised, light settings): 73 s on 4 vCPUs (Intel Xeon).", "HSE06 single point with band energies, with its SCF unconverged, 2 runs (16 atoms, 96 k-points, bands at 7 k-points, spin-polarised): 4.7 to 5.1 min each on 32 vCPUs (Intel Xeon).", "Together these used 23 vCPU-hours."]}}